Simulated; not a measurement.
{"formula": "K3(SeO4)F", "space_group": "I4/mcm", "property": "Seebeck coefficient against doping and temperature", "of": {"carriers": "holes"}, "method": {"name": "Boltzmann equation at a constant relaxation time, on r²SCAN's bands with spin–orbit coupling", "program": "The DFT code and BoltzTraP2 26.3.1", "known_error": "In our only tests with gaps over 1 eV in r²SCAN, on three oxides and TiCoSb, whose gaps reach 2.2 eV, it fell short of all 14 measured coefficients, typically by a third."}, "notes": ["BoltzTraP2 interpolated the bands from 102 k-points that symmetry leaves distinct, and misses further points near the edges by about 2 meV.", "Each mass is that of one parabolic band with as many holes and the same conductivity or Seebeck coefficient.", "The values without an axis are for grains of all orientations side by side.", "While one sign of carrier conducts, the coefficient depends on how the relaxation time changes with energy, and not on its length. The second set of values has scattering in proportion to the density of states, which in doped crystals missed measurements by more, nearly always falling short, and sometimes had the wrong sign.", "Doping only moves the Fermi level in the static crystal's bands, which is crude at 10²¹ per cm³. Phonon drag and polarons are left out, and whether the crystal can be so doped or so heated isn't calculated.", "The remaining notes are on the crystal's structure and ground state.", "The gap in r²SCAN is typically 20 to 30% too narrow, by our tests."], "caution": "Some of these results are doubtful; see the notes after them.", "values": {"net_doping_per_cm3": [1e+18, 1e+19, 1e+20, 1e+21], "seebeck_coefficient_microvolt_per_K": {"300 K": [768, 570, 372, 179], "600 K": [822, 623, 425, 226], "900 K": [848, 650, 452, 252]}, "seebeck_coefficient_with_scattering_by_density_of_states_microvolt_per_K": {"300 K": [724, 526, 330, 147], "600 K": [798, 600, 402, 206], "900 K": [830, 632, 433, 234]}, "seebeck_coefficient_by_axis_microvolt_per_K": {"a": {"300 K": [774, 576, 378, 184], "600 K": [825, 627, 428, 229], "900 K": [849, 650, 452, 252]}, "c": {"300 K": [744, 545, 347, 149], "600 K": [800, 602, 404, 206], "900 K": [845, 647, 448, 252]}}, "conductivity_over_relaxation_time_1e18_per_ohm_m_s": {"300 K": [0.0073, 0.073, 0.73, 6.9], "600 K": [0.0054, 0.054, 0.54, 5.1], "900 K": [0.004, 0.04, 0.4, 3.8]}, "conductivity_over_relaxation_time_by_axis_1e18_per_ohm_m_s": {"a": {"300 K": [0.0091, 0.09, 0.9, 8.6], "600 K": [0.007, 0.07, 0.69, 6.6], "900 K": [0.0052, 0.052, 0.51, 4.9]}, "c": {"300 K": [0.0039, 0.039, 0.39, 3.4], "600 K": [0.0023, 0.023, 0.23, 2.1], "900 K": [0.0016, 0.016, 0.16, 1.5]}}, "fermi_level_below_the_valence_band_top_eV": {"300 K": [-0.17, -0.11, -0.05, 0.02], "600 K": [-0.4, -0.28, -0.16, -0.03], "900 K": [-0.64, -0.46, -0.28, -0.1]}, "conductivity_mass_in_electron_masses": {"300 K": [3.8, 3.8, 3.9, 4.1], "600 K": [5.2, 5.2, 5.2, 5.5], "900 K": [7.1, 7.1, 7.1, 7.5]}, "seebeck_mass_in_electron_masses": {"300 K": [8.4, 8.4, 8.4, 8.0], "600 K": [6.4, 6.4, 6.3, 6.0], "900 K": [5.2, 5.2, 5.2, 5.0]}, "highest_power_factor_over_relaxation_time_1e10_W_per_m_K2_s": {"300 K": 22, "600 K": 26, "900 K": 24}, "doping_at_that_power_factor_per_cm3": {"300 K": 1e+21, "600 K": 1e+21, "900 K": 1e+21}, "seebeck_coefficient_at_that_power_factor_microvolt_per_K": {"300 K": 179, "600 K": 226, "900 K": 252}, "gap_of_these_bands_eV": 4.96}, "structure": {"cell": {"a": 7.282, "c": 11.429}, "sites": [["K", "4a", 0, 0, 0.25], ["K", "8h", 0.1875, 0.6875, 0], ["Se", "4b", 0, 0.5, 0.25], ["O", "16l", 0.1286, 0.6286, 0.3356], ["F", "4c", 0, 0, 0]], "relaxed_in": "r²SCAN", "starting_structure": "a calculated one from the Materials Project"}, "ground_state": {"method": "r²SCAN", "program": "dft", "energy_above_hull_meV_per_atom": 0, "magnetic_order": "none"}, "notes_on_the_results": {"notes": ["The bands have a gap of 4.96 eV, against a gap of 4.95 eV without spin–orbit coupling.", "Within 0.3 eV of their top, the valence bands have maxima at the zone-boundary point k = (0.5, 0.5, 0) (2 valleys), at the zone-boundary point k = (0, 0, 1) (one valley, 0.04 eV lower), at the zone-boundary point k = (0, 0, 1) (one valley, 0.16 eV lower), at the zone-boundary point k = (0.5, 0.5, 0) (2 valleys, 0.18 eV lower) and further off at other points. Here k is in the reciprocal axes of the conventional cell. Valleys with a barrier of under 15 meV between them count as one.", "The highest power factor is sought among the dopings of 10¹⁷ to 10²¹ per cm³ that give the coefficient the carriers' own sign, and leave the Fermi level within 0.5 eV of the gap. At 300, 600 and 900 K it is still rising at one of those limits."]}, "run_times": {"this_property": ["r²SCAN+SOC single point with band energies, 3 runs (18 atoms, 32 k-points): from 12 s (bands at 12 k-points) to 58 s (bands at 112 k-points) on 16 vCPUs, summing to 84 s.", "BoltzTraP2, band interpolation and Boltzmann transport (18 atoms, 15 bands, 102 irreducible k-points): 5 s on 4 vCPUs (Intel Xeon).", "BoltzTraP2, band interpolation and search for valleys (18 atoms, 15 bands, 102 irreducible k-points): 3 s on 4 vCPUs (Intel Xeon).", "Together these used 23 vCPU-minutes."]}}